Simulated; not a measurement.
{"formula": "Ba(OH)F", "space_group": "Pmn2_1", "property": "orbital make-up of the electronic states", "method": {"name": "r²SCAN, with Löwdin's projections of the states", "program": "our DFT code", "known_error": "In our tests on 61 crystals, our DFT code and VASP agreed within 0.05 eV on a centre and 1 point on a share nine times in ten, but another choice of orbitals often changes a share by 10 to 60% of itself, and typically moves a centre by 0.1 eV, or by 0.3 for an early metal's d and 0.7 for a metal's p."}, "notes": ["Our DFT code projects the states on free atoms' orbitals, made orthogonal by Löwdin's method, and our own script averages over energy, so counts and shares are approximate.", "A shell's centre is the mean energy of the middle 80% of its filled states, over all its element's atoms, and its marks are the means around their 10% and 90% points. Its count includes its share of the bonds, so a formally empty shell has one too.", "What a shell has below the lowest energy that is counted, as in the 2s bands of N, O and F, is left out, so its count can be short.", "Energies are from the valence-band top, and states are counted down to −12 eV, or −17 for Ba 5p. A shell may have gaps between its marks, so its centre is a mean and needn't be a level. Weight in a distant band can pull a mark far out, and the centre too.", "The shares of the highest filled and the lowest empty state are means over any states that are degenerate with them. Those within 0.3 eV can differ, since a flatter band nearby can outweigh that state.", "The empty d shell of Ba is projected on for the shares, and not for the counts.", "The d shell of Ba is wide enough to take in part of the neighbours' states, so its weight in the filled states can be too high.", "These states are calculated without spin–orbit coupling, which would split Ba 5p.", "The remaining notes are on the crystal's structure and ground state.", "The gap in r²SCAN is typically 20 to 30% too narrow, by our tests."], "caution": "Some of these results are doubtful; see the notes after them.", "values": {"filled_shells": {"Ba 5p": {"electrons_per_atom": 5.9, "centre_eV": -9.77, "lower_mark_eV": -10.0, "upper_mark_eV": -8.8}, "O 2p": {"electrons_per_atom": 5.3, "centre_eV": -1.06, "lower_mark_eV": -4.1, "upper_mark_eV": -0.1}, "H 1s": {"electrons_per_atom": 0.3, "centre_eV": -4.05, "lower_mark_eV": -4.6, "upper_mark_eV": -3.9}, "F 2p": {"electrons_per_atom": 5.8, "centre_eV": -2.3, "lower_mark_eV": -3.1, "upper_mark_eV": -2.0}}, "shares_within_0.3_eV_of_the_valence_band_top_percent": {"O 2p": 86, "Ba 5d": 6, "F 2p": 3, "the rest": 5}, "shares_within_0.3_eV_of_the_conduction_band_bottom_percent": {"Ba 5d": 6, "H 1s": 3, "O 2p": 2, "F 2p": 1, "the rest": 89}, "shares_of_the_highest_filled_state_percent": {"O 2p": 91, "Ba 5d": 1, "F 2p": 1, "the rest": 7}, "shares_of_the_lowest_empty_state_percent": {"Ba 5d": 5, "H 1s": 2, "O 2p": 1, "the rest": 92}}, "structure": {"cell": {"a": 4.163, "b": 6.197, "c": 5.419}, "sites": [["Ba", "2a", 0, 0.2475, 0], ["O", "2a", 0, 0.8551, 0.2094], ["H", "2a", 0, 0.7709, 0.0585], ["F", "2a", 0, 0.6171, 0.7575]], "relaxed_in": "r²SCAN", "starting_structure": "a calculated one, made by putting other elements into a structure from the Materials Project or the Crystallography Open Database and relaxing it with the learned potential PET-OMat"}, "ground_state": {"method": "r²SCAN", "program": "our DFT code", "energy_above_hull_meV_per_atom": 60, "magnetic_order": "none"}, "notes_on_the_results": {"notes": ["The highest energy at which Ba 5p holds most of the states is −9.49 eV, and the next band begins 5.10 eV above that.", "The rest of the states lies in shells that aren't named, such as most elements' outer s, or in no orbital, as between the atoms. At the conduction-band bottom it is so large that the named shells are a poor description. Most metals' empty p shells aren't projected on, so their neighbours' counts and shares take in part of that weight."]}, "run_times": {"this_property": ["Our DFT code, r²SCAN single point with density of states, 2 runs (8 atoms, 120 k-points, 1,170-point k-mesh for the density of states): 19 to 50 s each on 16 vCPUs (Intel Xeon).", "Of these, the runs added for the analysis of the shells (methods run: r²SCAN) used 13 vCPU-minutes.", "Of these, the runs added for the analysis of the band edges (methods run: r²SCAN) used 5.1 vCPU-minutes.", "A calculation may also rest on runs that weren't added for it."]}}